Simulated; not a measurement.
{"formula": "IrTe2", "space_group": "C2", "property": "relaxed structure and formation energy", "method": {"name": "r²SCAN+rVV10", "program": "our DFT code", "known_error": "On layered crystals in our tests, it missed measured formation enthalpies by 0.08 eV per atom and volumes by 1.9% on average. Its competing phases and elements may have used any of our builds. Put on one zero, their energies agreed within 0.13 meV per atom in nine of ten, but about one magnetic run in fifty ended in another state."}, "notes": ["A learned potential took the relaxation's first steps, and DFT finished it. No distortion of lower symmetry was looked for, except any that an order of spins or orbitals brings, so the crystal may be unstable against one.", "The values with spin–orbit coupling rest on a further run, with no atom moved. All the others leave it out. In our tests on six compounds, our DFT code and VASP differed by 0.01 eV per atom on average in the coupling's effect on the formation energy.", "The hull is built from a list of measured and predicted phases of these elements, in the same method. Most of those were relaxed by a learned potential and then loosely by DFT, which in a few left the potential's cell as it was.", "In our tests the cohesive energies of 22 transition metals missed by 0.4 eV per atom on average, and a compound carries its elements' errors in proportion.", "The states at the Fermi level are averaged over about 0.1 eV.", "A label such as Ir1 counts that element's sites, in the structure's order.", "The formation energy is relative to fcc Ir and trigonal Te.", "A real form can lie above another if it is made at high pressure or temperature. DFT can also misrank two forms, as r²SCAN puts rutile above anatase, and hcp Co above bcc."], "values": {"formation_energy_eV_per_atom": -0.309, "energy_above_hull_meV_per_atom": 32, "cohesive_energy_eV_per_atom": 4.51, "band_gap_eV": 0.0, "states_at_fermi_level_per_eV_per_atom": 0.25, "unenhanced_sommerfeld_coefficient_mJ_per_K2_per_mol_of_atoms": 0.6, "density_g_per_cm3": 10.17, "volume_Å3_per_atom": 24.35, "magnetic_order": "none", "formation_energy_with_spin_orbit_eV_per_atom": -0.297, "band_gap_with_spin_orbit_eV": 0.0, "states_at_fermi_level_with_spin_orbit_per_eV_per_atom": 0.26, "dimensions_of_bonding": 2, "is_polar": true, "nearest_neighbours_Å": {"Ir–Te": 2.6}, "neighbours": {"Ir1, Ir2 and Ir3": "6 Te at 2.63 to 2.67 Å [IrTe₆ octahedron, angles 82 to 98°]", "Ir4 and Ir5": "6 Te at 2.60 to 2.72 Å and 1 Ir at 3.12 Å [IrTe₆ octahedron, angles 80 to 107°]", "Te1, Te3 and Te7": "3 Ir at 2.60 to 2.67 Å", "Te2, Te4, Te5, Te6 and Te8": "3 Ir at 2.63 to 2.72 Å"}, "lowest_mixture_of_other_formulas": [{"formula": "Ir3Te8", "space_group": "R-3", "share_of_atoms": 0.524, "formation_energy_eV_per_atom": -0.298, "structure_is_from": "the Materials Project"}, {"formula": "Ir2Te3", "space_group": "Pbcn", "share_of_atoms": 0.476, "formation_energy_eV_per_atom": -0.263, "structure_is_by_analogy": true}], "energy_above_that_mixture_meV_per_atom": -27}, "measured": ["Measured at 100 K: a = 12.704 Å, b = 3.965 Å, c = 22.680 Å and β = 92.64° (Pascut et al., Physical Review B, 2014; COD 1518862). The relaxed volume is 2.4% larger. In the measured cell, the relaxed fractional coordinates put every atom within 0.04 Å of its measured place.", "The measured Debye temperature is 213 K, from the heat capacity, on a single crystal (Cao et al., Physical Review B, 2017).", "Measured on IrTe2 (C2/m): Sommerfeld coefficient 0.6 mJ/(K² mol of atoms) (at low temperatures, from the heat capacity, on a polycrystal).", "Measured on IrTe2 (C2/m): band gap 0 eV (a metal, no gap).", "Measured on IrTe2 (P-3m1): density 10.3 g/cm³ (X-ray density).", "Measured: volume 23.77 Å³/atom (100 K, diffraction)."], "structure": {"cell": {"a": 12.864, "b": 3.981, "c": 22.843, "beta": 92.22}, "sites": [["Ir", "2a", 0, 0, 0], ["Ir", "2b", 0, 0.3433, 0.5], ["Ir", "4c", 0.1333, 0.8409, 0.3725], ["Ir", "4c", 0.1359, 0.5109, 0.8687], ["Ir", "4c", 0.2296, 0.8332, 0.7581], ["Te", "4c", 0.0017, 0.3422, 0.6156], ["Te", "4c", 0.0023, 0.0042, 0.1159], ["Te", "4c", 0.0961, 0.3423, 0.7578], ["Te", "4c", 0.1326, 0.84, 0.2574], ["Te", "4c", 0.1335, 0.499, 0.9863], ["Te", "4c", 0.1363, 0.8431, 0.4891], ["Te", "4c", 0.2309, 0.5021, 0.1313], ["Te", "4c", 0.2322, 0.8415, 0.6398]], "relaxed_in": "r²SCAN+rVV10", "before_relaxation": {"source": "a measured one from the Crystallography Open Database", "space_group": "C2", "cell": {"a": 12.704, "b": 3.965, "c": 22.68, "beta": 92.64}, "sites": [["Ir", "2a", 0, 0, 0], ["Ir", "2b", 0, 0.3377, 0.5], ["Ir", "4c", 0.1336, 0.838, 0.3727], ["Ir", "4c", 0.1363, 0.5151, 0.8689], ["Ir", "4c", 0.2303, 0.8356, 0.7583], ["Te", "4c", 0.0019, 0.3414, 0.6155], ["Te", "4c", 0.0029, 0.0074, 0.1167], ["Te", "4c", 0.0952, 0.341, 0.7573], ["Te", "4c", 0.1318, 0.8406, 0.2568], ["Te", "4c", 0.1346, 0.5024, 0.9867], ["Te", "4c", 0.1367, 0.8368, 0.4902], ["Te", "4c", 0.2296, 0.5042, 0.1313], ["Te", "4c", 0.2308, 0.8393, 0.6396]]}}, "notes_on_the_results": {"notes": ["Through its 6 Te, each Ir shares edges with 6 Ir.", "The strongest bonds, judged by their lengths, form layers, and the shortest contact between those is Te–Te at 3.42 Å.", "The crystal lies 32 meV per atom above another structure of this formula, one from the Materials Project in space group C2/m. That structure has a formation energy of −0.341 eV per atom and 23.9 Å³ per atom, and is listed with 9 atoms in its primitive cell. On its own mesh of k-points, that structure's gap is zero in r²SCAN+rVV10. The Materials Project or the COD lists a sample in that space group.", "The relaxed crystal is itself among the listed phases, and the Materials Project or the COD lists a sample in its space group.", "No lower state came from starting with parallel spins."]}, "run_times": {"relaxation_and_ground_state": ["The learned potential PET-MAD, first guess at the structure, which DFT may not use (24 atoms): 12 s on 4 vCPUs (AMD EPYC).", "Our DFT code, r²SCAN+rVV10 single point, 4 runs (24 atoms): from 34 s (54 k-points, light settings) to 64 s (54 k-points, spin-polarised, light settings) on 16 vCPUs (Intel Xeon), summing to 3.0 min.", "Our DFT code, r²SCAN+rVV10 relaxation, 2 runs (24 atoms): 2.3 min (80 k-points, 7 steps) and 2.5 min (225 k-points, 4 steps) on 16 vCPUs (Intel Xeon).", "Our DFT code, r²SCAN+rVV10 single point with band energies (24 atoms, 80 k-points, bands at 114 k-points): 2.5 min on 16 vCPUs (Intel Xeon).", "Our DFT code, r²SCAN+rVV10 single point with density of states (24 atoms, 54 k-points, 432-point k-mesh for the density of states): 1.8 min on 16 vCPUs (Intel Xeon).", "Our DFT code, r²SCAN+rVV10+SOC single point with density of states (24 atoms, 54 k-points, 432-point k-mesh for the density of states): 8.0 min on 16 vCPUs (Intel Xeon).", "Together these used 5.3 vCPU-hours."]}}